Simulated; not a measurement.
{"formula": "Tl2TbBiSe4", "space_group": "P2/m", "property": "band gap", "method": {"name": "HSE06, without phonons or spin–orbit coupling", "program": "our DFT code", "known_error": "We have no test on a narrow gap among heavy atoms with 4f electrons in the core, and in our tests on 56 compounds of Tl, Pb or Bi, HSE06 without spin–orbit coupling missed the measured gap by 0.5 eV on average, and was usually too wide."}, "notes": ["Spin–orbit coupling, which is left out, may narrow or close this gap.", "In our tests on 266 insulators with bismuth, it took 0.45 eV off the gap in the median, and up to 1.7.", "Real 4f levels can lie within the gap, and absorb light below it.", "The gap with spin–orbit coupling isn't calculated, since our PAW files with 4f electrons in the core are only scalar-relativistic.", "Coordinates of k are in the reciprocal axes of the conventional cell.", "The remaining notes are on the crystal's structure and ground state.", "Tb is calculated as trivalent, with its 4f electrons held in the core, so their moment and levels are left out. Its PAW file is pslibrary's, regenerated with an added f projector that was set by agreement with VASP."], "caution": "The crystal's structure or ground state is in some doubt; see the notes after the results.", "structure": {"cell": {"a": 7.298, "b": 4.191, "c": 7.995, "beta": 107.59}, "sites": [["Tl", "1a", 0, 0, 0], ["Tl", "1e", 0.5, 0.5, 0], ["Tb", "1f", 0, 0.5, 0.5], ["Bi", "1g", 0.5, 0, 0.5], ["Se", "2m", 0.2306, 0, 0.7094], ["Se", "2n", 0.2555, 0.5, 0.2861]], "relaxed_in": "r²SCAN+rVV10", "starting_structure": "a calculated one from the Alexandria database"}, "values": {"band_gap_eV": 0.9, "gap_type": "indirect", "valence_top_at": "zone-boundary point k = (0, 0, 0.5)", "conduction_bottom_at": "zone-boundary point k = (0.5, 0.5, −0.5)", "least_direct_gap_eV": 1.57, "least_direct_gap_at": "Γ", "band_gap_with_spin_orbit_eV": null}, "ground_state": {"method": "r²SCAN+rVV10", "program": "our DFT code", "energy_above_hull_meV_per_atom": 3, "band_gap_eV": 0.68, "magnetic_order_without_4f_moments": "none"}, "notes_on_the_results": {"notes": ["The remaining notes are on the crystal's structure and ground state.", "A further run in VASP shows that spin–orbit coupling may open, close or invert a gap in the ground state."]}, "run_times": {"this_property": ["Our DFT code, HSE06 single point with band energies (8 atoms, 72 k-points, bands at 4 k-points): 2.0 min on 16 vCPUs (AMD EPYC)."]}}